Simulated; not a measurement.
{"formula": "Y6IrO12", "space_group": "R-3", "property": "Bader charges", "method": {"name": "r²SCAN, with Bader's analysis of the density", "program": "our DFT code", "known_error": "In our tests on over 100 crystals, our DFT code's and VASP's mean charges of an element differed by 0.01 e in the median, and by about 0.3 e at most, in perchlorates, where our DFT code's match a calculation with all the electrons."}, "notes": ["Sites are numbered by element in the order of the structure's list, and are given only where an element's atoms differ by 0.05 e or more.", "A Bader charge is not an oxidation state: in a salt it's usually smaller, and in an alloy it also counts how the atoms share the space.", "Our own script averages the atoms' charges, and gives any maximum of the density on a bond between two like atoms of a non-metal or metalloid to those atoms.", "The values leave out spin–orbit coupling.", "The remaining notes are on the crystal's structure and ground state.", "With spin–orbit coupling a gap in r²SCAN is usually too narrow, so it needn't be nearer the real one than the gap without.", "The magnetic orders were compared without spin–orbit coupling, which is strong on Ir, and can change which is lowest.", "r²SCAN can choose the wrong magnetic order, or give one to a crystal that really has none."], "caution": "The crystal's structure or ground state is in some doubt; see the notes after the results.", "values": {"mean_charges_e": {"Y": 2.24, "Ir": 2.31, "O": -1.31}, "charges_of_unlike_sites_e": {"O1": -1.44, "O2": -1.18}, "mean_basin_volumes_Å3": {"Y": 12.4, "Ir": 10.9, "O": 14.2}}, "structure": {"cell": {"a": 9.756, "c": 9.324}, "sites": [["Y", "18f", 0.0427, 0.2547, 0.6443], ["Ir", "3a", 0, 0, 0], ["O", "18f", 0.0325, 0.2241, 0.401], ["O", "18f", 0.0413, 0.1859, 0.8892]], "relaxed_in": "r²SCAN", "starting_structure": "a calculated one from the Alexandria database"}, "ground_state": {"method": "r²SCAN", "program": "our DFT code", "energy_above_hull_meV_per_atom": 0, "magnetic_order": "antiferromagnetic"}, "notes_on_the_results": {"notes": ["The remaining notes are on the crystal's structure and ground state.", "The ground state's band edges weren't searched for again with spin–orbit coupling, so its gap with that may be too wide.", "Without a U, the gap in r²SCAN of a compound with moments on an open d shell can be several times too narrow."]}, "run_times": {"this_property": ["Our DFT code, r²SCAN single point with Bader charges (38 atoms, 80 k-points, spin-polarised): 58 s on 16 vCPUs (Intel Xeon)."]}}